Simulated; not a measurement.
{"formula": "Cs2NaFeCl6", "space_group": "Fm-3m", "property": "relaxed structure and ground state", "method": {"name": "BLYP", "program": "dft", "in_general": "The crystal is relaxed with density functional theory in a plane-wave PAW code, using BLYP, a GGA functional, with spin. DFT starts from a learned potential's guess (PET-MAD or PET-OMat) where that lies near the starting structure, and from the starting structure too where the guess goes far. A few collinear magnetic orders are tried wherever a moment survives, and the relaxation keeps the starting symmetry unless such an order lowers it. All this is at 0 K, for perfectly ordered crystals, without zero-point energy, spin–orbit coupling, a Hubbard U or long-range dispersion forces."}, "structure": {"cell": {"a": 10.729}, "sites": [["Cs", "8c", 0.25, 0.25, 0.25], ["Na", "4a", 0, 0, 0], ["Fe", "4b", 0.5, 0.5, 0.5], ["Cl", "24e", 0.2704, 0, 0]], "relaxed_in": "BLYP", "starting_structure": "a measured one from the Crystallography Open Database", "before_relaxation": {"space_group": "Fm-3m", "cell": {"a": 10.34}, "sites": [["Cs", "8c", 0.25, 0.25, 0.25], ["Na", "4a", 0, 0, 0], ["Fe", "4b", 0.5, 0.5, 0.5], ["Cl", "24e", 0.2696, 0, 0]]}}, "values": {"volume_Å3_per_atom": 30.87, "density_g_per_cm3": 3.0, "formation_energy_eV_per_atom": -1.574, "band_gap_eV": 0.83, "least_direct_gap_eV": 0.83, "magnetic_order": "antiferromagnetic", "net_spin_moment_μB_per_formula_unit": 0.0, "largest_atomic_spin_moment_μB": 3.85}, "measured": ["Measured at 300 K: a = 10.340 Å (Wei et al., Journal of Materials Chemistry C, 2017; COD 7236989). The relaxed volume is 11.7% larger. In the measured cell, the relaxed fractional coordinates put every atom within 0.01 Å of its measured place."], "notes_on_the_results": {"notes": ["Relaxed Cs₂NaFeCl₆: space group Fm-3m, 10 atoms in the primitive cell, 30.87 Å³ per atom, 3.00 g/cm³", "Neighbours: Cs has 12 Cl at 3.80 Å [CsCl₁₂ cuboctahedron]. Na has 6 Cl at 2.90 Å [NaCl₆ octahedron]. Fe has 6 Cl at 2.46 Å [FeCl₆ octahedron]. Cl has 1 Fe at 2.46 Å, 1 Na at 2.90 Å and 4 Cs at 3.80 Å.", "Formation energy: −1.574 eV per atom, from bcc Cs (space group Im-3m), bcc Na (space group Im-3m), ferromagnetic bcc Fe (space group Im-3m) and Cl₂ molecules.", "Magnetism: antiferromagnetic, with no net moment. Spins are opposed in 2/3 of the Fe–Fe pairs at 7.59 Å and in none at 10.73 Å. The spins form alternating (100) layers, 5.4 Å apart. The moments within atomic spheres, whose radii are about 0.4 of each atom's shortest bond and so grow with it, are Fe ±3.85, Cl ±0.12 μB.", "This is the lowest state found from four collinear starts. On the structure relaxed from parallel spins, rougher runs with fewer k-points give the states these energies in meV per Fe, by the share of Fe–Fe pairs that are opposed: this order (2/3 at 7.59 Å), −8.0; half at 7.59 Å, −6.2; parallel, 0; no moments, +1385. With the full k-points, and relaxed only where that promised a gain, this state lies 8.0 meV per Fe below parallel spins. This order promised next to none, so its structure is the one to which the parallel start relaxed. In the list, the state at +1385 is a metal.", "Band gap (BLYP): 0.83 eV, direct. That is in the zone of the magnetic cell, which is twice as large as the crystal's primitive cell and folds its bands."]}, "run_times": {"this_calculation": ["BLYP single point, 8 runs: from 5 s (10 atoms, 4×4×4 k-mesh, spin-polarised, light settings) to 30 s (20 atoms, 64 k-points, spin-polarised) on 4 vCPUs, summing to 99 s.", "BLYP relaxation (10 atoms, 4×4×4 k-mesh, spin-polarised, 5 steps): 16 s on 4 vCPUs (AMD EPYC).", "BLYP single point with band energies, 2 runs (20 atoms, 64 k-points, spin-polarised): 13 s (bands at 16 k-points) and 19 s (bands at 64 k-points) on 16 vCPUs.", "Together these used 16 vCPU-minutes."]}}